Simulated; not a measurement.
{"formula": "Sr3Ni2O5", "space_group": "Immm", "property": "band gap under pressure", "method": {"name": "r²SCAN+U (U = 2.4 eV on Ni), from cells of slightly less and more volume with the shape and atoms relaxed, at 0 K", "program": "dft", "known_error": "In our tests of r²SCAN on nine mostly stiff crystals without moments, the gap's dE/d ln V was on average 1.0 eV from the measured one and its dE/dP 7 meV per GPa, though a soft crystal's error per GPa can be many times that."}, "notes": ["The remaining notes are on the crystal's structure and ground state.", "In a compound of low-spin Fe, Co or Ni without moments, the gap in r²SCAN+U can be too wide as well as too narrow."], "caution": "Some of these results are doubtful; see the notes after them.", "structure": {"cell": {"a": 3.545, "b": 3.801, "c": 20.118}, "sites": [["Sr", "2a", 0, 0, 0], ["Sr", "4i", 0, 0, 0.1849], ["Ni", "4i", 0, 0, 0.4043], ["O", "2c", 0.5, 0.5, 0], ["O", "4i", 0, 0, 0.3104], ["O", "4j", 0.5, 0, 0.0951]], "relaxed_in": "r²SCAN+U (U = 2.4 eV on Ni)", "starting_structure": "a calculated one from the Open Quantum Materials Database"}, "values": {"gap_slope_with_pressure_meV_per_GPa": 0.9, "gap_slope_with_log_volume_eV": -0.1, "least_direct_gap_slope_with_log_volume_eV": -0.51, "hydrostatic_bulk_modulus_GPa": 120}, "ground_state": {"method": "r²SCAN+U", "program": "dft", "energy_above_hull_meV_per_atom": 96, "band_gap_eV": 0.87, "magnetic_order": "none"}, "notes_on_the_results": {"notes": ["With 2% less and more volume (steps of 0.02 in ln V), and the shape and atoms relaxed, the pressure changes by +2.50 and −2.29 GPa, which is a bulk modulus of 120 GPa. Each 1% of volume changes a by 0.47%, b by 0.25% and c by 0.28%.", "The r²SCAN+U gap changes by +2 meV when squeezed and by −2 meV when stretched, so dE/d ln V is −0.10 eV and dE/dP is 0.9 meV per GPa.", "The least direct gap changes by +10 meV when squeezed and by −10 meV when stretched, so its dE/d ln V is −0.51 eV and its dE/dP is 4.2 meV per GPa.", "A slope of under 1 eV in the volume is within the method's error, so even its sign is unsure."]}, "run_times": {"this_property": ["r²SCAN+U relaxation in a fixed cell, 6 runs (10 atoms, 288 k-points): from 10 s (1 step) to 15 s (4 steps) on 16 vCPUs (AMD EPYC), summing to 74 s.", "r²SCAN+U single point with band energies, 3 runs (10 atoms, 288 k-points, bands at 49 k-points): 18 to 23 s each on 4 vCPUs (AMD EPYC), summing to 63 s.", "Together these used 24 vCPU-minutes."]}}